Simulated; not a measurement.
{"formula": "Ce3NiGe2", "space_group": "Pnma", "property": "Bader charges", "method": {"name": "r²SCAN, with Bader's analysis of the density", "program": "our DFT code", "known_error": "In our tests on over 100 crystals, our DFT code's and VASP's mean charges of an element differed by 0.01 e in the median, and by about 0.3 e at most, in perchlorates, where our DFT code's match a calculation with all the electrons."}, "notes": ["Sites are numbered by element in the order of the structure's list, and are given only where an element's atoms differ by 0.05 e or more.", "A Bader charge is not an oxidation state: in a salt it's usually smaller, and in an alloy it also counts how the atoms share the space.", "Our own script averages the atoms' charges, and gives any maximum of the density on a bond between two like atoms of a non-metal or metalloid to those atoms.", "Electrons between the atoms, as in an electride, count as an atom's unless the density has a maximum there.", "The remaining notes are on the crystal's structure and ground state.", "r²SCAN leaves the 4f electron of trivalent Ce at the Fermi level, which can make an insulator a metal. A partly filled 4f shell has several states in r²SCAN, and a calculation can end in one that is up to 0.1 eV per atom above the lowest.", "r²SCAN can give a metal moments that are too large, or that the real one lacks, and can choose the wrong order."], "values": {"mean_charges_e": {"Ce": 1.26, "Ni": -0.75, "Ge": -1.52}, "charges_of_unlike_sites_e": {"Ce1": 1.29, "Ce2": 1.22, "Ce3": 1.27, "Ge1": -1.64, "Ge2": -1.4}, "mean_basin_volumes_Å3": {"Ce": 24.0, "Ni": 17.8, "Ge": 28.7}}, "structure": {"cell": {"a": 11.859, "b": 4.259, "c": 11.662}, "sites": [["Ce", "4c", 0.0552, 0.25, 0.1266], ["Ce", "4c", 0.2166, 0.25, 0.8032], ["Ce", "4c", 0.3814, 0.25, 0.0563], ["Ni", "4c", 0.1273, 0.25, 0.3688], ["Ge", "4c", 0.3014, 0.25, 0.4965], ["Ge", "4c", 0.4754, 0.25, 0.8144]], "relaxed_in": "r²SCAN", "starting_structure": "a calculated one from the Materials Project"}, "ground_state": {"method": "r²SCAN", "program": "our DFT code", "energy_above_hull_meV_per_atom": 0, "magnetic_order": "ferromagnetic"}, "run_times": {"this_property": ["Our DFT code, r²SCAN single point with Bader charges (24 atoms, 144 k-points, spin-polarised): 2.5 min on 16 vCPUs (Intel Xeon)."]}}